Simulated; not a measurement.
{"formula": "Hf3PtN", "space_group": "Cmcm", "property": "Bader charges", "method": {"name": "r²SCAN, with Bader's analysis of the density", "program": "our DFT code", "known_error": "In our tests on over 100 crystals, our DFT code's and VASP's mean charges of an element differed by 0.01 e in the median, and by about 0.3 e at most, in perchlorates, where our DFT code's match a calculation with all the electrons."}, "notes": ["Sites are numbered by element in the order of the structure's list, and are given only where an element's atoms differ by 0.05 e or more.", "A Bader charge is not an oxidation state: in a salt it's usually smaller, and in an alloy it also counts how the atoms share the space.", "Our own script averages the atoms' charges, and gives any maximum of the density on a bond between two like atoms of a non-metal or metalloid to those atoms.", "Electrons between the atoms, as in an electride, count as an atom's unless the density has a maximum there.", "The values leave out spin–orbit coupling."], "structure": {"cell": {"a": 3.313, "b": 11.316, "c": 8.791}, "sites": [["Hf", "4c", 0, 0.0522, 0.25], ["Hf", "8f", 0, 0.3699, 0.0548], ["Pt", "4c", 0, 0.749, 0.25], ["N", "4a", 0, 0, 0]], "relaxed_in": "r²SCAN", "starting_structure": "a calculated one from the Alexandria database"}, "values": {"mean_charges_e": {"Hf": 1.53, "Pt": -2.57, "N": -2.01}, "charges_of_unlike_sites_e": {"Hf1": 1.36, "Hf2": 1.61}, "mean_basin_volumes_Å3": {"Hf": 14.3, "Pt": 27.2, "N": 12.3}}, "ground_state": {"method": "r²SCAN", "program": "our DFT code", "energy_above_hull_meV_per_atom": 0, "magnetic_order": "none"}, "run_times": {"this_property": ["Our DFT code, r²SCAN single point with Bader charges (10 atoms, 600 k-points): 57 s on 4 vCPUs (AMD EPYC)."]}}